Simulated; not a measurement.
{"formula": "C10H18N2S2", "space_group": "C2/c", "property": "band gap", "method": {"name": "HSE06, without phonons or spin–orbit coupling, but for the values that name the coupling", "program": "dft", "known_error": ""}, "notes": ["HSE06's band edges were sought on its k-mesh, at points where the ground state's bands lie at or near their edges, and where its own levels pointed to a narrower gap. So a place that symmetry doesn't fix is usually taken from those bands, and is only rough.", "Coordinates of k are in the reciprocal axes of the conventional cell."], "caution": "The crystal's structure or ground state is in some doubt; see the notes after the results.", "structure": {"cell": {"a": 17.688, "b": 7.072, "c": 9.41, "beta": 93.62}, "sites": [["C", "8f", 0.0378, 0.0258, 0.2159], ["C", "8f", 0.0406, 0.3573, 0.2785], ["C", "8f", 0.1473, 0.3271, 0.0355], ["C", "8f", 0.1524, 0.2089, 0.1711], ["C", "8f", 0.2071, 0.2908, 0.2864], ["H", "8f", 0.0441, 0.3576, 0.395], ["H", "8f", 0.0692, 0.4824, 0.2414], ["H", "8f", 0.1078, 0.2646, -0.0453], ["H", "8f", 0.1294, 0.4718, 0.0566], ["H", "8f", 0.1697, 0.0656, 0.1453], ["H", "8f", 0.1929, 0.4372, 0.3107], ["H", "8f", 0.2066, 0.208, 0.3844], ["H", "8f", 0.2031, 0.3362, -0.0071], ["H", "8f", 0.2646, 0.2896, 0.2505], ["N", "8f", 0.0766, 0.1875, 0.2253], ["S", "8f", 0.0665, 0.1682, 0.6336]], "relaxed_in": "r²SCAN+rVV10", "starting_structure": "a measured one from the Crystallography Open Database"}, "values": {"band_gap_eV": 2.67, "gap_type": "indirect, but nearly direct", "valence_top_at": "near k = (0, 0.21, 0)", "conduction_bottom_at": "zone-boundary point k = (1, 0, 0)", "least_direct_gap_eV": 2.7, "least_direct_gap_at": "zone-boundary point k = (1, 0, 0)", "band_gap_with_spin_orbit_eV": 2.67}, "ground_state": {"method": "r²SCAN+rVV10", "program": "dft", "energy_above_hull_meV_per_atom": 125, "band_gap_eV": 1.85, "magnetic_order": "none"}, "notes_on_the_results": {"notes": ["Spin–orbit coupling doesn't change the gap in r²SCAN on this structure, and so is taken not to change HSE06's.", "The remaining notes are on the crystal's structure and ground state.", "The crystal's relaxation moved far from the starting structure.", "Its volume ends 8% smaller than in the measured structure from which it began. The calculation leaves out thermal and zero-point expansion."]}, "run_times": {"this_property": ["HSE06 single point with band energies (64 atoms, 30 k-points, bands at 5 k-points): 67 s on 32 vCPUs (Intel Xeon).", "r²SCAN single point, 2 runs (64 atoms): 5 s (24 k-points) and 14 s (80 k-points) on 16 vCPUs (AMD EPYC).", "r²SCAN single point with band energies, 2 runs (64 atoms, 24 k-points): 11 s (bands at 15 k-points) and 17 s (bands at 51 k-points) on 16 vCPUs.", "r²SCAN+SOC single point with band energies (64 atoms, 24 k-points, with a search for the band edges over many further k-points): 21 s on 16 vCPUs (AMD EPYC).", "Together these used 54 vCPU-minutes.", "Of these, the runs added for a study of the band edges with spin–orbit coupling (methods run: r²SCAN, r²SCAN+SOC) used 18 vCPU-minutes.", "A calculation may also rest on runs that weren't added for it."]}}